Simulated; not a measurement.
{"formula": "Sr5Ge2Sb", "space_group": "I4/mcm", "property": "orbital make-up of the electronic states", "method": {"name": "r²SCAN, with Löwdin's projections of the states", "program": "our DFT code", "known_error": "In our tests on 61 crystals, our DFT code and VASP agreed within 0.05 eV on a centre and 1 point on a share nine times in ten, but another choice of orbitals often changes a share by 10 to 60% of itself, and typically moves a centre by 0.1 eV, or by 0.3 for an early metal's d and 0.7 for a metal's p."}, "notes": ["Our DFT code projects the states on free atoms' orbitals, made orthogonal by Löwdin's method, and our own script averages over energy, so counts and shares are approximate.", "A shell's centre is the mean energy of the middle 80% of its filled states, over all its element's atoms, and its marks are the means around their 10% and 90% points. Its count includes its share of the bonds, so a formally empty shell has one too.", "Energies are from the valence-band top, and states are counted down to −17 eV. A shell may have gaps between its marks, so its centre is a mean and needn't be a level. Weight in a distant band can pull a mark far out, and the centre too.", "The shares of the highest filled and the lowest empty state are means over any states that are degenerate with them. Those within 0.3 eV can differ, since a flatter band nearby can outweigh that state.", "The rest of the states lies in shells that aren't named, such as most elements' outer s, or in no orbital, as between the atoms. Most metals' empty p shells aren't projected on, so their neighbours' counts and shares take in part of that weight.", "The empty d shell of Sr is projected on for the shares, and not for the counts.", "The d shell of Sr is wide enough to take in part of the neighbours' states, so its weight in the filled states can be too high.", "These states are calculated without spin–orbit coupling, which would split Sb 5p.", "The remaining notes are on the crystal's structure and ground state.", "r²SCAN can choose the wrong magnetic order, or give one to a crystal that really has none."], "values": {"filled_shells": {"Ge 4s": {"electrons_per_atom": 1.7, "centre_eV": -7.77, "lower_mark_eV": -8.8, "upper_mark_eV": -6.0}, "Ge 4p": {"electrons_per_atom": 4.0, "centre_eV": -1.49, "lower_mark_eV": -3.2, "upper_mark_eV": -0.6}, "Sb 5s": {"electrons_per_atom": 1.8, "centre_eV": -9.07, "lower_mark_eV": -9.2, "upper_mark_eV": -8.4}, "Sb 5p": {"electrons_per_atom": 4.9, "centre_eV": -2.26, "lower_mark_eV": -3.0, "upper_mark_eV": -1.4}}, "shares_within_0.3_eV_of_the_valence_band_top_percent": {"Sr 4d": 61, "Ge 4p": 10, "Sb 5p": 7, "Ge 4s": 1, "the rest": 21}, "shares_within_0.3_eV_of_the_conduction_band_bottom_percent": {"Sr 4d": 66, "Ge 4p": 6, "Ge 4s": 2, "Sb 5p": 2, "Sb 5s": 1, "the rest": 23}, "shares_of_the_highest_filled_state_percent": {"Sr 4d": 65, "Ge 4p": 10, "Sb 5p": 6, "Ge 4s": 1, "the rest": 17}, "shares_of_the_lowest_empty_state_percent": {"Sr 4d": 82, "Ge 4p": 2, "Ge 4s": 1, "the rest": 15}}, "structure": {"cell": {"a": 8.32, "c": 15.572}, "sites": [["Sr", "4c", 0, 0, 0], ["Sr", "16l", 0.1697, 0.6697, 0.1401], ["Ge", "8h", 0.3844, 0.8844, 0], ["Sb", "4a", 0, 0, 0.25]], "relaxed_in": "r²SCAN", "starting_structure": "a calculated one from the Alexandria database"}, "ground_state": {"method": "r²SCAN", "program": "our DFT code", "energy_above_hull_meV_per_atom": 0, "magnetic_order": "antiferromagnetic"}, "notes_on_the_results": {"notes": ["The remaining notes are on the crystal's structure and ground state.", "Each spin is spread over several atoms or lies between them. The spin density's absolute value adds up to 0.88 μB per formula unit, and the moments within atomic spheres, without their signs, to 0.18. The state that counts as parallel spins has a net moment of 0.99 μB per formula unit."]}, "run_times": {"this_property": ["Our DFT code, r²SCAN single point with density of states, 2 runs (32 atoms, 4×4×4 k-mesh, 8×8×8 k-mesh for the density of states, spin-polarised): 31 to 40 min each on 16 vCPUs (Intel Xeon).", "Of these, the runs added for the analysis of the shells (methods run: r²SCAN) used 11 vCPU-hours.", "A calculation may also rest on runs that weren't added for it."]}}